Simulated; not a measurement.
{"formula": "CaBi2O(BO3)2", "space_group": "Pnma", "property": "relaxed structure and formation energy", "method": {"name": "r²SCAN+rVV10", "program": "dft", "known_error": "On layered crystals in our tests, it missed measured formation enthalpies by 0.08 eV per atom and volumes by 1.9% on average. Its competing phases and elements may have used any of our builds. Put on one zero, their energies agreed within 0.13 meV per atom in nine of ten, but about one magnetic run in fifty ended in another state."}, "notes": ["A learned potential took the relaxation's first steps, and DFT finished it. No distortion of lower symmetry was looked for, except any that an order of spins or orbitals brings, so the crystal may be unstable against one.", "The values with spin–orbit coupling rest on a further run, with no atom moved. All the others leave it out. In our tests on four compounds of Pb, formation energies lay 0.12 eV per atom below measured enthalpies on average without the coupling, and 0.03 below with it.", "The hull is built from a list of measured and predicted phases of these elements, in the same method. Most of those were relaxed by a learned potential and then loosely by DFT, which in a few left the potential's cell as it was.", "Without spin–orbit coupling, which lowers free atoms of Tl, Pb, Bi and Po, the cohesive energy is too high.", "A label such as O1 counts that element's sites, in the structure's order.", "Our list of phases has no other structure of this formula, so none was compared.", "The relaxed crystal is itself among the listed phases, one from the Materials Project.", "Without spin–orbit coupling, a wide gap in r²SCAN+rVV10 of an oxide of Bi is typically within about 10% of the measured edge of absorption.", "With spin–orbit coupling a gap in r²SCAN+rVV10 is usually too narrow, so it needn't be nearer the real one than the gap without."], "caution": "Some of these results are doubtful; see the notes after them.", "structure": {"cell": {"a": 8.856, "b": 12.453, "c": 5.443}, "sites": [["Ca", "4c", 0.168, 0.25, 0.0462], ["Bi", "8d", 0.1711, 0.589, 0.0611], ["B", "8d", 0.017, 0.1191, 0.5106], ["O", "4c", 0.366, 0.25, 0.4682], ["O", "8d", 0.0933, 0.1094, 0.2952], ["O", "8d", 0.1028, 0.1212, 0.7259], ["O", "8d", 0.1366, 0.6219, 0.4636]], "relaxed_in": "r²SCAN+rVV10", "before_relaxation": {"source": "a calculated one from the Materials Project", "space_group": "Pnma", "cell": {"a": 8.984, "b": 12.765, "c": 5.563}, "sites": [["Ca", "4c", 0.1743, 0.25, 0.0539], ["Bi", "8d", 0.1676, 0.5916, 0.0664], ["B", "8d", 0.0238, 0.1201, 0.515], ["O", "4c", 0.3726, 0.25, 0.4641], ["O", "8d", 0.1018, 0.1108, 0.3042], ["O", "8d", 0.1075, 0.1213, 0.7299], ["O", "8d", 0.1286, 0.6246, 0.463]]}}, "values": {"formation_energy_eV_per_atom": -2.313, "energy_above_hull_meV_per_atom": 0, "cohesive_energy_eV_per_atom": 5.63, "band_gap_eV": 3.74, "gap_is_direct": true, "least_direct_gap_eV": 3.74, "density_g_per_cm3": 6.55, "volume_Å3_per_atom": 12.51, "magnetic_order": "none", "formation_energy_with_spin_orbit_eV_per_atom": -2.24, "band_gap_with_spin_orbit_eV": 3.19, "least_direct_gap_with_spin_orbit_eV": 3.19, "dimensions_of_bonding": 2, "is_polar": false, "nearest_neighbours_Å": {"B–O": 1.36, "Bi–O": 2.09, "Ca–O": 2.31}, "neighbours": {"Ca": "8 O at 2.31 to 2.89 Å", "Bi": "6 O (3 at 2.09 to 2.25 and 3 at 2.55 to 2.86 Å) [1 more O at 3.05 Å]", "B": "3 O (1 at 1.36, 1 at 1.37 and 1 at 1.40 Å)", "O1": "2 Bi at 2.09 Å (147° apart) and 2 Ca at 2.68 and 2.89 Å", "O2": "1 B at 1.36 Å, 1 Ca at 2.31 Å and 2 Bi at 2.55 and 2.86 Å", "O3": "1 B at 1.40 Å, 2 Bi at 2.23 and 2.72 Å and 1 Ca at 2.44 Å", "O4": "1 B at 1.37 Å, 1 Bi at 2.25 Å and 1 Ca at 2.40 Å"}, "shortest_distances_of_other_pairs_Å": {"Bi–B": 2.8, "Ca–Bi": 3.61, "Bi–Bi": 3.78}, "lowest_mixture_of_other_formulas": [{"formula": "Bi4O3(BO3)2", "space_group": "P2_1/c", "share_of_atoms": 0.625, "formation_energy_eV_per_atom": -1.821, "structure_is_from": "the Materials Project"}, {"formula": "Ca3(BO3)2", "space_group": "R-3c", "share_of_atoms": 0.229, "formation_energy_eV_per_atom": -3.195, "structure_is_from": "the Materials Project"}, {"formula": "CaB2O4", "space_group": "Pccn", "share_of_atoms": 0.146, "formation_energy_eV_per_atom": -2.976, "structure_is_from": "the Materials Project"}], "energy_above_that_mixture_meV_per_atom": -8}, "notes_on_the_results": {"notes": ["Through its 8 O, Ca shares edges with 6 Bi, and corners with 2 Ca, 2 Bi and 6 B. Through its 6 O, Bi shares edges with 3 Ca and 2 B, and corners with 1 Ca, 5 Bi (Bi–O–Bi 88 to 161°) and 1 B. Through its 3 O, B shares edges with 2 Bi, and corners with 3 Ca and 1 Bi.", "The strongest bonds, judged by their lengths, form layers, and the shortest contact between those is Bi–O at 2.86 Å.", "The formation energy is relative to fcc Ca, rhombohedral Bi, α-rhombohedral B and O₂ molecules.", "No moments survive from a start with parallel spins.", "The band gap is direct, at Γ.", "Its band edges weren't searched for again with spin–orbit coupling, so its gap with that may be too wide."]}, "run_times": {"relaxation_and_ground_state": ["The learned potential PET-MAD, first guess at the structure, which DFT may not use (48 atoms): 15 s on 4 vCPUs (AMD EPYC).", "r²SCAN+rVV10 single point (48 atoms, 24 k-points, spin-polarised): 21 s on 16 vCPUs (Intel Xeon 6975P-C).", "r²SCAN+rVV10 single point (48 atoms, 12 k-points): 24 s on 4 vCPUs (AMD EPYC 9R45).", "r²SCAN+rVV10 relaxation, 2 runs (48 atoms): 19 s (24 k-points, 9 steps) and 26 s (60 k-points, 2 steps) on 16 vCPUs.", "r²SCAN+rVV10 single point with band energies (48 atoms, 24 k-points, bands at 42 k-points): 4 s on one H100 GPU.", "r²SCAN+rVV10 single point with band energies (48 atoms, 24 k-points, bands at 4 k-points): 48 s on 4 vCPUs (Intel Xeon Platinum 8259CL).", "r²SCAN+rVV10+SOC single point with band energies (48 atoms, 12 k-points, bands at 10 k-points): 4 s on one H100 GPU.", "Together these used 23 vCPU-minutes and 8 s of an H100."]}}